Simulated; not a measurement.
{"formula": "Y2MnFeGe2C", "space_group": "Cm", "property": "relaxed structure and formation energy", "method": {"name": "r²SCAN", "program": "dft", "known_error": "On magnetic metals in our tests, it missed measured formation enthalpies by 0.08 eV per atom and volumes by 2% on average. Its competing phases and elements may have used any of our builds. Put on one zero, their energies agreed within 0.13 meV per atom in nine of ten, but about one magnetic run in fifty ended in another state."}, "notes": ["A learned potential took the relaxation's first steps, and DFT finished it. No distortion of lower symmetry was looked for, except any that an order of spins or orbitals brings, so the crystal may be unstable against one.", "The hull is built from a list of measured and predicted phases of these elements, in the same method. Most of those were relaxed by a learned potential and then loosely by DFT, which in a few left the potential's cell as it was.", "In our tests the cohesive energies of 22 transition metals missed by 0.4 eV per atom on average, and a compound carries its elements' errors in proportion.", "The states at the Fermi level are averaged over about 0.1 eV.", "A label such as Y1 counts that element's sites, in the structure's order.", "Our list of phases has no other structure of this formula, so none was compared.", "r²SCAN puts the magnetic metals Cr, Fe and Co too low in energy beside many of their compounds, so one that has been made can seem unstable, most of all where that element is among its competing phases. In our tests, the formation energies of CoSb, Co₂P, Zr₂Co, HfCo₂, FeGe, FeSi and Cr₃Si lay about 0.1 to 0.2 eV per atom above measured ones, but those of Pt's alloys with Cr or Fe (CrPt₃, FePt, FePt₃ and Fe₃Pt) lay about as far below.", "r²SCAN can give a metal moments that are too large, or that the real one lacks, and can choose the wrong order."], "caution": "Some of these results are doubtful; see the notes after them.", "structure": {"cell": {"a": 10.893, "b": 3.963, "c": 6.926, "beta": 127.74}, "sites": [["Y", "2a", 0, 0, 0], ["Y", "2a", 0.121, 0, 0.5745], ["Mn", "2a", 0.3629, 0, 0.1981], ["Fe", "2a", 0.7578, 0, 0.3731], ["Ge", "2a", 0.4024, 0, 0.5905], ["Ge", "2a", 0.7086, 0, 0.974], ["C", "2a", 0.5643, 0, 0.2903]], "relaxed_in": "r²SCAN", "before_relaxation": {"source": "a calculated one from the Open Quantum Materials Database", "space_group": "Cm", "cell": {"a": 10.749, "b": 3.94, "c": 6.891, "beta": 127.86}, "sites": [["Y", "2a", 0, 0, 0], ["Y", "2a", 0.1222, 0, 0.5804], ["Mn", "2a", 0.3657, 0, 0.203], ["Fe", "2a", 0.7574, 0, 0.3749], ["Ge", "2a", 0.3992, 0, 0.5824], ["Ge", "2a", 0.7165, 0, 0.9903], ["C", "2a", 0.5621, 0, 0.291]]}}, "values": {"formation_energy_eV_per_atom": -0.607, "energy_above_hull_meV_per_atom": 15, "cohesive_energy_eV_per_atom": 5.11, "band_gap_eV": 0.0, "states_at_fermi_level_per_eV_per_atom": 0.41, "unenhanced_sommerfeld_coefficient_mJ_per_K2_per_mol_of_atoms": 0.96, "density_g_per_cm3": 6.26, "volume_Å3_per_atom": 16.89, "magnetic_order": "ferrimagnetic", "kind_of_order_is_decided_in_this_method": false, "net_moment_μB_per_formula_unit": 0.91, "dimensions_of_bonding": 3, "is_polar": true, "nearest_neighbours_Å": {"Fe–C": 1.81, "Mn–C": 1.87, "Fe–Ge": 2.4, "Mn–Ge": 2.44, "Y–C": 2.59}, "neighbours": {"Y1": "2 C at 2.60 Å (100° apart), 5 Ge (3 at 3.07 and 2 at 3.10 Å), 2 Fe at 3.10 Å, 3 Mn (2 at 3.25 and 1 at 3.30 Å) and 1 Y at 3.34 Å", "Y2": "2 C at 2.59 Å (100° apart), 5 Ge (1 at 3.00, 2 at 3.04 and 2 at 3.15 Å), 2 Mn at 3.11 Å, 3 Fe (2 at 3.26 and 1 at 3.29 Å) and 1 Y at 3.34 Å", "Mn": "1 C at 1.87 Å, 3 Ge (2 at 2.44 and 1 at 2.48 Å), 2 Fe at 2.90 Å and 5 Y (2 at 3.11, 2 at 3.25 and 1 at 3.30 Å)", "Fe": "1 C at 1.81 Å, 3 Ge (2 at 2.40 and 1 at 2.47 Å), 2 Mn at 2.90 Å and 5 Y (2 at 3.10, 2 at 3.26 and 1 at 3.29 Å)", "Ge1": "2 Fe at 2.40 Å, 1 Mn at 2.48 Å, 1 Ge at 2.71 Å and 5 Y (1 at 3.00, 2 at 3.07 and 2 at 3.15 Å) [1 more Y at 3.74 Å]", "Ge2": "2 Mn at 2.44 Å, 1 Fe at 2.47 Å, 1 Ge at 2.71 Å and 5 Y (2 at 3.04, 1 at 3.07 and 2 at 3.10 Å)", "C": "1 Fe at 1.81 Å, 1 Mn at 1.87 Å (Fe–C–Mn 179°) and 4 Y (2 at 2.59 and 2 at 2.60 Å) [CFeMnY₄ octahedron, angles 80 to 100°]"}, "shortest_distances_of_other_pairs_Å": {"Mn–Mn": 3.96, "Fe–Fe": 3.96}, "lowest_mixture_of_other_formulas": [{"formula": "Y2Fe2Ge2C", "space_group": "C2/m", "share_of_atoms": 0.5, "formation_energy_eV_per_atom": -0.584, "structure_is_from": "OQMD"}, {"formula": "Y2Mn2Ge2C", "space_group": "C2/m", "share_of_atoms": 0.5, "formation_energy_eV_per_atom": -0.66, "structure_is_from": "Alexandria"}], "energy_above_that_mixture_meV_per_atom": 15}, "notes_on_the_results": {"notes": ["The formation energy is relative to hcp Y (ferromagnetic in r²SCAN, unlike the real metal; the moments lower that metal by about 40 meV per Y atom), antiferromagnetic δ-Mn (lower in r²SCAN than its usual form), ferromagnetic bcc Fe, diamond Ge and graphite.", "The magnetic order is undecided, since the lowest states are too close to rank with confidence."]}, "run_times": {"relaxation_and_ground_state": ["The learned potential PET-OMat, first guess at the structure, which DFT may not use (7 atoms): 11 s on 4 vCPUs (Intel Xeon).", "r²SCAN single point (7 atoms, 96 k-points, spin-polarised): 2.6 min on 4 vCPUs (AMD EPYC).", "r²SCAN single point, 2 runs (14 atoms, 180 k-points, spin-polarised, light settings): 59 s to 4.4 min each on 16 vCPUs (AMD EPYC).", "r²SCAN relaxation, 3 runs (7 steps): from 18 s (7 atoms, 360 k-points) to 36 s (14 atoms, 180 k-points, spin-polarised) on 16 vCPUs (AMD EPYC), summing to 86 s.", "r²SCAN single point, 3 runs (7 atoms, 360 k-points, light settings): from 18 s to 40 s (spin-polarised) on 4 vCPUs (AMD EPYC), summing to 94 s.", "r²SCAN single point, 17 runs (spin-polarised): from 13 s (7 atoms, 360 k-points, light settings) to 47 s (14 atoms, 450 k-points) on 16 vCPUs (AMD EPYC), summing to 8.3 min.", "r²SCAN relaxation, with its SCF unconverged (14 atoms, 180 k-points, spin-polarised): 4.8 min on 16 vCPUs (AMD EPYC).", "r²SCAN relaxation (14 atoms, 180 k-points, spin-polarised, 8 steps): 15 min on 16 vCPUs (AMD EPYC).", "r²SCAN single point with band energies (7 atoms, 900 k-points, bands at 482 k-points, spin-polarised): 51 s on 16 vCPUs (AMD EPYC).", "Together these used 9.9 vCPU-hours."]}}